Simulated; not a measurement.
{"formula": "Nb5Ge", "space_group": "Cmmm", "property": "Bader charges", "method": {"name": "r²SCAN, with Bader's analysis of the density", "program": "our DFT code", "known_error": "In our tests on over 100 crystals, our DFT code's and VASP's mean charges of an element differed by 0.01 e in the median, and by about 0.3 e at most, in perchlorates, where our DFT code's match a calculation with all the electrons."}, "notes": ["Sites are numbered by element in the order of the structure's list, and are given only where an element's atoms differ by 0.05 e or more.", "A Bader charge is not an oxidation state: in a salt it's usually smaller, and in an alloy it also counts how the atoms share the space.", "Our own script averages the atoms' charges, and gives any maximum of the density on a bond between two like atoms of a non-metal or metalloid to those atoms.", "Electrons between the atoms, as in an electride, count as an atom's unless the density has a maximum there."], "values": {"mean_charges_e": {"Nb": 0.23, "Ge": -1.14}, "charges_of_unlike_sites_e": {"Nb1": 0.4, "Nb2": 0.25, "Nb3": 0.12}, "mean_basin_volumes_Å3": {"Nb": 17.1, "Ge": 19.6}}, "structure": {"cell": {"a": 4.425, "b": 13.628, "c": 3.477}, "sites": [["Nb", "2a", 0, 0, 0], ["Nb", "4i", 0, 0.3335, 0], ["Nb", "4j", 0, 0.1599, 0.5], ["Ge", "2c", 0.5, 0, 0.5]], "relaxed_in": "r²SCAN", "starting_structure": "a calculated one from the Alexandria database"}, "ground_state": {"method": "r²SCAN", "program": "our DFT code", "energy_above_hull_meV_per_atom": 67, "magnetic_order": "none"}, "run_times": {"this_property": ["Our DFT code, r²SCAN single point with Bader charges (6 atoms, 864 k-points): 25 s on 4 vCPUs (AMD EPYC)."]}}